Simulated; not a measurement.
{"step": "the O vacancy + H₂ → 2 H on its cations", "site": "a vacancy of O", "place": "2.6 Å into the amorphous InGa₃Zn₂O₈ from interface 2, amorphous InGa₃Zn₂O₈ over amorphous HfO₂", "stack": "amorphous HfO₂ on amorphous InGa₃Zn₂O₈", "series": ["the reactions of one O vacancy (at O102, a vacancy of O) in a stack of amorphous HfO₂ on amorphous InGa₃Zn₂O₈, by the reagent", "the step the O vacancy + H₂ → 2 H on its cations, at the O vacancy of amorphous InGa₃Zn₂O₈ in a stack of amorphous HfO₂ on amorphous InGa₃Zn₂O₈, by its depth at interface 2, amorphous InGa₃Zn₂O₈ over amorphous HfO₂", "the O vacancy + H₂ → 2 H on its cations, at the vacancy that O102 leaves in a stack of amorphous HfO₂ on amorphous InGa₃Zn₂O₈, and in stacks made from the same glass, by the channel's share of In among In and Ga"], "model": "The clean cell has 260 atoms and is 11.0 × 11.0 Å in the plane. It repeats 14 Å of amorphous InGa₃Zn₂O₈ and 12 Å of amorphous HfO₂, with no vacuum. The periodic stack has 14 Å of amorphous InGa₃Zn₂O₈ and 12 Å of amorphous HfO₂, with two abrupt interfaces and no hydrogen. Both glasses were melted and quenched together, with walls to keep their cations from mixing, on the learned potential NEP89, and then annealed on the learned potential PET-MAD, while a restraint kept the layers from polarising along the normal. This one was chosen from 8 that r²SCAN relaxed, by their energies, gaps, built-in fields and odd coordinations. It was quenched as InGaZnO₄, and Ga then replaced half of the In, evenly in depth and on the sites with fewer neighbours. r²SCAN aged it by keeping whichever of 601 local disturbances lowered it, and relaxed its atoms and its period at a fixed area. The glass rearranged on that replacement, with atoms moving by up to 2.3 Å, so a site may have other neighbours than in the InGaZnO₄ stack. It is one model of many possible local structures.", "method": "Plane-wave PAW DFT in our DFT code, with waves that fade out about a cutoff of 510 eV and end at 561, the one k-point (¼, ¼, ¼) and 0.01 eV of Gaussian smearing. A model of springs sketched routes for this step, with its possible partners and the sides from which they meet. A learned potential followed those, and proposed 2 routes. The meta-GGA r²SCAN took a single point at each one's top, and relaxed the ends of each, with all atoms free in a fixed lattice. It ran a climbing-image nudged elastic band of five inner images on 2 of them, and the one with about the lowest top is given, with a preference for the named bonds and for low ends. The screened hybrid HSE06 then relaxed that route's ends and band again. The values in the double range-separated hybrid HISS are single points on HSE06's structures. The values in r²SCAN+rVV10 and the GGA RPBE are single points on r²SCAN's structures. The periodic images of each stage's fitted dipole are removed by this study's own model of layered dielectrics. Every functional's start, top and end were solved with a search for lower electronic states. This is one step at one site of one model, and another mechanism can be lower. The energies have no vibrations, tunnelling or temperature.", "known_errors": "Against 10 measured activation energies of H₂'s reaction with dangling bonds and of the H's loss, with zero-point terms, HSE06 was 0.35 eV off on average (16% of their size). That missed our marks, but beat predicting no change between like cases. The others' mean misses were: HISS 0.36 eV (17%), r²SCAN 0.39 eV (18%). At the Si and Ge of a channel, its barriers counted from H₂ in the gas were on average 0.33 eV too low (21%), and its energies to free an H atom 0.48 eV too high (18%). Some of the measured barriers count from H₂ dissolved in the oxide, which could move that first error by 0.1 eV (6%) either way. Those are all in Si, SiGe, SiC or SiO₂, and no other material's, passivant's or step's energy was checked. In 162 cases drawn at random, a wider search from another seed found a top over 0.1 eV lower in r²SCAN for 11, by up to 1.05 eV (65% of its barrier). In 124 cases, VASP's r²SCAN barrier on the same structures differed by 0.01 eV on average (0.9%). A site alone was relaxed once from the clean stack's structure, with no search for lower forms. ", "notes": ["In HSE06 and r²SCAN the start's H₂ is stretched, so it is bound to the site and not free."], "conventions": "The reaction energy is the end's less the start's. Each is this route's own local minimum, with the reactants or the products side by side, and their lowest form can lie well under it. Atoms keep their numbers in the clean stack, but for added ones and the site's own H, which follow those, and z runs across the layers. Each near atom is given in one periodic image, so a bond may cross the cell's edge. An IAO charge is an atom's charge in our DFT code's intrinsic atomic orbitals.", "bonds_in_HSE06": {"broken": ["Ga13–Zn52", "In39–H262", "H261–H262"], "formed": ["Ga13–H261", "Ga13–H262", "In39–H261", "Zn52–H262"]}, "barrier_eV": {"HSE06": 0.42, "HISS": 0.45, "r²SCAN": 0.38, "r²SCAN+rVV10": 0.38, "RPBE": 0.44}, "reverse_barrier_eV": {"HSE06": 1.2, "HISS": 1.35, "r²SCAN": 1.17, "r²SCAN+rVV10": 1.17, "RPBE": 1.01}, "reaction_energy_eV": {"HSE06": -0.78, "HISS": -0.9, "r²SCAN": -0.79, "r²SCAN+rVV10": -0.78, "RPBE": -0.56}, "eV over the neutral site alone and H₂ in the gas": {"start": {"HSE06": 1.1, "HISS": 1.01, "r²SCAN": 0.99, "r²SCAN+rVV10": 0.87, "RPBE": 1.55}, "top": {"HSE06": 1.52, "HISS": 1.46, "r²SCAN": 1.37, "r²SCAN+rVV10": 1.26, "RPBE": 1.99}, "end": {"HSE06": 0.32, "HISS": 0.11, "r²SCAN": 0.2, "r²SCAN+rVV10": 0.09, "RPBE": 0.99}}, "agreement_of_the_functionals": {"spread_of_the_barrier": "0.07 eV, or 17% of HSE06's barrier", "all_give_the_reaction_energy_one_sign": true}, "paths": {"HSE06": {"distance_along_it_angstrom": [0.0, 0.31, 1.29, 1.88, 2.13, 2.81, 3.6], "uncorrected_energy_eV": [0.0, 0.02, 0.43, -0.15, -0.4, -0.68, -0.78], "lengths_angstrom": {"Ga13–Zn52": [2.46, 2.46, 2.64, 2.9, 3.03, 3.17, 3.07], "Ga13–H261": [2.86, 2.76, 2.5, 2.56, 2.56, 2.29, 1.81], "Ga13–H262": [2.27, 2.21, 1.8, 1.65, 1.65, 1.7, 1.7], "In39–H261": [2.11, 2.08, 1.79, 1.69, 1.69, 1.73, 1.81], "In39–H262": [2.07, 2.11, 2.41, 2.76, 2.88, 3.15, 3.26], "Zn52–H262": [2.62, 2.51, 1.97, 1.7, 1.68, 1.68, 1.66], "H261–H262": [0.78, 0.78, 1.0, 1.59, 1.81, 2.13, 2.21]}}, "r²SCAN": {"distance_along_it_angstrom": [0.0, 0.66, 1.34, 1.98, 2.54, 3.16, 3.6], "uncorrected_energy_eV": [0.0, 0.12, 0.38, -0.19, -0.58, -0.75, -0.79], "lengths_angstrom": {"Ga13–Zn52": [2.44, 2.47, 2.63, 2.92, 3.12, 3.07, 3.06], "Ga13–H261": [2.85, 2.63, 2.48, 2.54, 2.38, 1.9, 1.77], "Ga13–H262": [2.24, 2.07, 1.78, 1.64, 1.66, 1.68, 1.69], "In39–H261": [2.12, 1.99, 1.79, 1.7, 1.73, 1.8, 1.82], "In39–H262": [2.08, 2.19, 2.43, 2.79, 3.05, 3.18, 3.27], "Zn52–H262": [2.63, 2.33, 1.94, 1.68, 1.67, 1.65, 1.65], "H261–H262": [0.78, 0.79, 1.01, 1.67, 2.06, 2.17, 2.21]}}}, "hydrogen's_vibrations_in_r²SCAN": {"moving_atoms_with_all_others_held": ["H261", "H262"], "harmonic_modes_per_cm": {"start": [384, 559, 671, 942, 1144, 3663], "top": ["385i", 526, 924, 1179, 1317, 1658], "end": [626, 705, 949, 981, 1587, 1816], "H₂ in the gas": [4437]}, "zero_point_energy_to_add_eV": {"barrier": {"H": -0.109, "D": -0.077}, "top_over_H₂_in_the_gas": {"H": 0.07, "D": 0.05}, "reverse_barrier": {"H": -0.066, "D": -0.046}, "reaction_energy": {"H": -0.043, "D": -0.031}}}, "rates": {"about": "Estimates as (kT/h) exp(−barrier/kT), with any zero-point term above, and with no entropy or tunnelling. They are for atoms that already lie as at that end, so the supply of a reactant isn't in them. A barrier under 0.15 eV has none, nor has a path with no top between its ends, or an end that is held or that lies over a dip. The isotope ratio is from the harmonic partition functions of the modes above. An error of 0.1 eV is a factor of 18 at 125 °C, and of 6 at 400 °C.", "forward at 125 °C": {"log10_per_second": {"HSE06": 9.0, "HISS": 8.6, "r²SCAN": 9.5, "r²SCAN+rVV10": 9.5, "RPBE": 8.7}, "spread_in_decades": 0.9, "rate_over_that_with_D_for_every_moving_H": 3.2}, "forward at 400 °C": {"log10_per_second": {"HSE06": 10.8, "HISS": 10.6, "r²SCAN": 11.1, "r²SCAN+rVV10": 11.1, "RPBE": 10.7}, "spread_in_decades": 0.5, "rate_over_that_with_D_for_every_moving_H": 2.3}, "reverse at 125 °C": {"log10_per_second": {"HSE06": -1.4, "HISS": -3.3, "r²SCAN": -1.1, "r²SCAN+rVV10": -1.1, "RPBE": 1.0}, "spread_in_decades": 4.3, "rate_over_that_with_D_for_every_moving_H": 1.9}, "reverse at 400 °C": {"log10_per_second": {"HSE06": 4.7, "HISS": 3.5, "r²SCAN": 4.9, "r²SCAN+rVV10": 4.9, "RPBE": 6.1}, "spread_in_decades": 2.6, "rate_over_that_with_D_for_every_moving_H": 1.6}}, "electrons_in_HSE06": {"gap of amorphous InGa₃Zn₂O₈, eV": 2.86, "start": {"iao_charges": {"H261": 0.09, "H262": -0.03, "Ga13": 0.37, "Zn52": 1.33, "In39": 1.15}, "localised orbitals over the valence edge of amorphous InGa₃Zn₂O₈": [{"eV": 1.52, "spin": "both", "filling": 1.0, "largest_shares": {"Ga13": 0.24, "Zn52": 0.2, "O215": 0.06, "H262": 0.06}}]}, "top": {"iao_charges": {"H261": -0.15, "H262": -0.03, "Ga13": 0.6, "Zn52": 1.39, "In39": 1.05}, "localised orbitals over the valence edge of amorphous InGa₃Zn₂O₈": [{"eV": 1.58, "spin": "both", "filling": 1.0, "largest_shares": {"H261": 0.19, "H262": 0.13, "Ga13": 0.13, "Zn52": 0.12}}]}, "end": {"iao_charges": {"H261": -0.22, "H262": -0.35, "Ga13": 0.85, "Zn52": 1.48, "In39": 1.07}, "localised orbitals over the valence edge of amorphous InGa₃Zn₂O₈": [{"eV": 0.39, "spin": "both", "filling": 1.0, "largest_shares": {"H261": 0.23, "H262": 0.15, "O206": 0.05, "O215": 0.04}}]}}, "ends_in_HSE06": {"start": [{"atom": "H261", "bonds_angstrom": {"H262": 0.781}}, {"atom": "H262", "bonds_angstrom": {"H261": 0.781, "In39": 2.073}, "bond_angles_degrees": [82.0]}, {"atom": "Ga13", "bonds_angstrom": {"O206": 1.875, "O222": 1.918, "O110": 1.983, "Zn52": 2.458}, "bond_angles_degrees": [88.3, 97.5, 101.3, 101.4, 125.9, 130.3]}, {"atom": "Zn52", "bonds_angstrom": {"O215": 1.921, "O96": 2.004, "Ga13": 2.458}, "bond_angles_degrees": [99.4, 103.9, 111.8]}, {"atom": "In39", "bonds_angstrom": {"H262": 2.073, "O225": 2.078, "O70": 2.09, "O61": 2.133, "O125": 2.166, "O181": 2.22}}], "end": [{"atom": "H261", "bonds_angstrom": {"In39": 1.807, "Ga13": 1.809}, "bond_angles_degrees": [148.7]}, {"atom": "H262", "bonds_angstrom": {"Zn52": 1.661, "Ga13": 1.695}, "bond_angles_degrees": [132.3]}, {"atom": "Ga13", "bonds_angstrom": {"H262": 1.695, "H261": 1.809, "O110": 1.89, "O222": 1.895, "O206": 1.913}}, {"atom": "Zn52", "bonds_angstrom": {"H262": 1.661, "O215": 1.881, "O96": 1.933, "O124": 2.154}, "bond_angles_degrees": [97.6, 100.8, 104.6, 106.9, 115.9, 126.8]}, {"atom": "In39", "bonds_angstrom": {"H261": 1.807, "O225": 2.1, "O70": 2.146, "O125": 2.208, "O61": 2.224, "O181": 2.311}}]}, "near_atoms_in_HSE06_angstrom": {"start": {"H262": [0.0, -0.02, -0.89], "H261": [-0.05, 0.04, -1.66], "Ga13": [0.01, 1.48, 0.81], "Zn52": [-1.11, -0.63, 1.4], "In39": [1.39, -1.48, -1.39], "O96": [-2.29, -1.0, -0.17], "O110": [-1.26, 2.24, -0.5], "O70": [0.76, -2.74, 0.15], "O222": [1.85, 1.91, 1.16], "O181": [2.87, -0.73, 0.09], "Zn49": [-2.86, 1.04, -0.23], "Zn50": [-1.23, -2.78, -0.58], "Ga36": [2.72, 0.37, 1.59], "Zn53": [-1.21, 1.96, -2.42], "O107": [1.82, 2.21, -1.55], "O220": [1.75, -0.68, 2.76], "O204": [-0.51, 0.38, -3.33], "O206": [-0.46, 2.57, 2.27], "O125": [-0.28, -2.37, -2.43], "O215": [-2.12, -0.03, 2.93], "O225": [2.2, -0.18, -2.8], "O124": [-0.56, -2.63, 2.65], "Ga18": [-1.48, 1.58, 3.41], "O231": [0.74, 4.21, 0.11], "Hf162": [-1.43, -1.43, -3.88], "O61": [3.27, -2.32, -1.96], "Ga27": [3.9, -2.35, -0.12], "O103": [-2.81, -3.58, 0.69]}, "top, those over 0.1 Å from the start": {"H262": [0.0, 0.0, 0.0], "H261": [0.15, -0.15, -0.98], "Ga13": [0.02, 1.62, 0.79], "Zn53": [-1.15, 1.86, -2.4], "O125": [-0.32, -2.47, -2.46]}, "end, those over 0.1 Å from the start": {"H262": [-0.08, 0.08, 1.38], "H261": [0.42, 0.3, -0.75], "Ga13": [0.13, 1.53, 0.54], "Zn52": [-1.37, -0.94, 1.55], "In39": [1.28, -1.19, -1.3], "O110": [-1.3, 2.15, -0.53], "O181": [2.99, -0.65, 0.15], "O206": [-0.46, 2.46, 2.1], "O215": [-2.26, 0.0, 2.92], "O231": [0.6, 4.21, 0.06], "O61": [3.13, -2.26, -1.91]}}, "other_routes_in_r²SCAN": ["Its top lies 0.08 eV over the given one's."], "run_times": ["r²SCAN relaxation in our DFT code (260 atoms): 227 s on 16 vCPUs (AMD EPYC).", "r²SCAN single point with a search for lower states in our DFT code, 5 runs (259 to 261 atoms): 178 to 431 s each on 32 vCPUs (AMD EPYC, Intel Xeon).", "sketches of the reaction's routes from a model of springs: 3 s on 2 vCPUs (Intel Xeon).", "searches for saddles and their ends with a learned potential, and not DFT (261 atoms): 40 s on one shared H100.", "r²SCAN single point in our DFT code, 2 runs (261 atoms): 65 to 72 s each on 16 vCPUs (AMD EPYC).", "r²SCAN relaxation of a reaction's end in our DFT code, 5 runs (259 to 261 atoms): 169 to 452 s each on 16 vCPUs (AMD EPYC, Intel Xeon).", "r²SCAN elastic band in our DFT code, 2 runs (261 atoms): 1,090 to 1,213 s each on 32 vCPUs (AMD EPYC, Intel Xeon).", "HSE06 relaxation in our DFT code (260 atoms): 405 s on 32 vCPUs (AMD EPYC).", "HSE06 single point with a search for lower states in our DFT code (260 atoms): 1,134 s on 32 vCPUs (AMD EPYC).", "HSE06 relaxation of a reaction's end in our DFT code, 2 runs (259 to 261 atoms): 22 s each on one H200.", "HSE06 relaxation of a reaction's end in our DFT code (261 atoms): 436 s on 32 vCPUs (Intel Xeon).", "HSE06 elastic band in our DFT code (261 atoms): 161 s on one H200.", "HSE06 single point with a search for lower states in our DFT code, 4 runs (259 to 261 atoms): 58 to 69 s each on one H200.", "HISS single point with a search for lower states in our DFT code, 4 runs (259 to 261 atoms): 78 to 110 s each on one H200.", "HISS single point with a search for lower states in our DFT code (260 atoms): 1,857 s on 32 vCPUs (Intel Xeon).", "RPBE single point with a search for lower states in our DFT code, 5 runs (259 to 261 atoms): 80 to 121 s each on 32 vCPUs (AMD EPYC).", "r²SCAN+rVV10 single point with a search for lower states in our DFT code, 5 runs (259 to 261 atoms): 101 to 353 s each on 32 vCPUs (AMD EPYC, Intel Xeon).", "r²SCAN displacements of hydrogen in our DFT code, 3 runs (261 atoms): 738 to 977 s each on 16 vCPUs (Intel Xeon)."]}